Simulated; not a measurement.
{"formula": "La2Ru2GeSi", "space_group": "P4mm", "property": "relaxed structure and formation energy", "method": {"name": "r²SCAN", "program": "dft", "known_error": "On alloys and other crystals with few anions or none in our tests, it missed measured formation enthalpies by 0.05 eV per atom and volumes by 1.5% on average. Its competing phases and elements may have used any of our builds. Put on one zero, their energies agreed within 0.13 meV per atom in nine of ten, but about one magnetic run in fifty ended in another state."}, "notes": ["A learned potential took the relaxation's first steps, and DFT finished it. No distortion of lower symmetry was looked for, except any that an order of spins or orbitals brings, so the crystal may be unstable against one.", "The hull is built from a list of measured and predicted phases of these elements, in the same method. Most of those were relaxed by a learned potential and then loosely by DFT, which in a few left the potential's cell as it was.", "In our tests the cohesive energies of 22 transition metals missed by 0.4 eV per atom on average, and a compound carries its elements' errors in proportion.", "The states at the Fermi level are averaged over about 0.1 eV.", "A label such as La1 counts that element's sites, in the structure's order.", "Our list of phases has no other structure of this formula, so none was compared."], "values": {"formation_energy_eV_per_atom": -0.793, "energy_above_hull_meV_per_atom": 14, "cohesive_energy_eV_per_atom": 5.63, "band_gap_eV": 0.0, "states_at_fermi_level_per_eV_per_atom": 0.78, "unenhanced_sommerfeld_coefficient_mJ_per_K2_per_mol_of_atoms": 1.84, "density_g_per_cm3": 7.34, "volume_Å3_per_atom": 21.89, "magnetic_order": "none", "dimensions_of_bonding": 3, "is_polar": true, "nearest_neighbours_Å": {"Ru–Si": 2.43, "Ru–Ge": 2.51, "La–Ru": 3.07}, "neighbours": {"La1": "4 Ru at 3.07 Å, 4 Si at 3.21 Å and 2 Ge at 3.50 and 3.64 Å", "La2": "4 Ru at 3.10 Å, 4 Ge at 3.17 Å and 2 Si at 3.39 and 3.75 Å", "Ru": "2 Si at 2.43 Å, 2 Ge at 2.51 Å, 4 Ru at 3.03 Å and 4 La (2 at 3.07 and 2 at 3.10 Å)", "Ge": "4 Ru at 2.51 Å and 6 La (4 at 3.17, 1 at 3.50 and 1 at 3.64 Å)", "Si": "4 Ru at 2.43 Å and 6 La (4 at 3.21, 1 at 3.39 and 1 at 3.75 Å)"}, "shortest_distances_of_other_pairs_Å": {"Ge–Si": 3.9}, "lowest_mixture_of_other_formulas": [{"formula": "La3Ru2Ge2", "space_group": "Pbcm", "share_of_atoms": 0.583, "formation_energy_eV_per_atom": -0.709, "structure_is_by_analogy": true}, {"formula": "LaRu2Si2", "space_group": "I4/mmm", "share_of_atoms": 0.417, "formation_energy_eV_per_atom": -0.944, "structure_is_from": "the Materials Project"}], "energy_above_that_mixture_meV_per_atom": 14}, "structure": {"cell": {"a": 4.289, "c": 7.139}, "sites": [["La", "1a", 0, 0, 0], ["La", "1b", 0.5, 0.5, 0.3785], ["Ru", "2c", 0.5, 0, 0.6928], ["Ge", "1a", 0, 0, 0.5098], ["Si", "1b", 0.5, 0.5, 0.8529]], "relaxed_in": "r²SCAN", "before_relaxation": {"source": "a calculated one from the Open Quantum Materials Database", "space_group": "P4mm", "cell": {"a": 4.298, "c": 7.112}, "sites": [["La", "1a", 0, 0, 0], ["La", "1b", 0.5, 0.5, 0.3724], ["Ru", "2c", 0.5, 0, 0.6912], ["Ge", "1a", 0, 0, 0.5035], ["Si", "1b", 0.5, 0.5, 0.8545]]}}, "notes_on_the_results": {"notes": ["The formation energy is relative to double hcp La, hcp Ru, diamond Ge and diamond Si.", "No lower state came from starting with parallel or opposed spins."]}, "run_times": {"relaxation_and_ground_state": ["The learned potential PET-MAD, first guess at the structure, which DFT may not use (6 atoms): 27 s on 4 vCPUs (Intel Xeon).", "r²SCAN single point, 10 runs: from 12 s (6 atoms, 256 k-points, light settings) to 63 s (12 atoms, 128 k-points, spin-polarised, light settings) on 4 vCPUs (Intel Xeon), summing to 5.6 min.", "r²SCAN single point (12 atoms, 128 k-points, spin-polarised, light settings): 16 s on 16 vCPUs (AMD EPYC).", "r²SCAN relaxation (6 atoms, 294 k-points, 6 steps): 36 s on 4 vCPUs (Intel Xeon).", "r²SCAN single point with band energies (6 atoms, 384 k-points, bands at 160 k-points): 25 s on 4 vCPUs (Intel Xeon).", "Together these used 32 vCPU-minutes."]}}